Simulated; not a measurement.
{"formula": "Rb3Ag2PdBr9", "space_group": "P-3m1", "property": "electric field gradients and quadrupole couplings", "method": {"name": "r²SCAN+rVV10", "program": "dft", "known_error": "In our tests on 74 crystals, 83 quadrupole couplings of various elements lay typically 10% from the measured ones, and within 25% four times in five, though small ones can be far off."}, "notes": ["The gradients are for atoms at rest. Vzz is the tensor's principal value of largest size. A coupling is the size of eQVzz/h, for the isotope's tabulated quadrupole moment Q (Stone, IAEA, INDC(NDS)-0833, 2021). A site's number counts its element's sites in the structure's order."], "caution": "Some of these results are doubtful; see the notes after them.", "values": {"sites": {"Rb1": {"Vzz_1e21_V_per_m2": 0.46, "asymmetry": 0.0, "isotope": "87Rb", "quadrupole_coupling_size_MHz": 1.49, "highest_NQR_line_MHz": 0.747}, "Rb2": {"Vzz_1e21_V_per_m2": -0.36, "asymmetry": 0.0, "isotope": "87Rb", "quadrupole_coupling_size_MHz": 1.18, "highest_NQR_line_MHz": 0.588}, "Ag": {"Vzz_1e21_V_per_m2": 0.55, "asymmetry": 0.0}, "Pd": {"Vzz_1e21_V_per_m2": null}, "Br1": {"Vzz_1e21_V_per_m2": 35.6, "asymmetry": 0.01, "Vzz_axis": "towards a neighbouring Ag", "isotope": "79Br", "quadrupole_coupling_size_MHz": 265, "highest_NQR_line_MHz": 133}, "Br2": {"Vzz_1e21_V_per_m2": 51.1, "asymmetry": 0.0, "Vzz_axis": "along its bonds to Ag and Pd", "isotope": "79Br", "quadrupole_coupling_size_MHz": 381, "highest_NQR_line_MHz": 191}}}, "structure": {"cell": {"a": 7.494, "c": 9.128}, "sites": [["Rb", "1a", 0, 0, 0], ["Rb", "2d", "1/3", "2/3", 0.3243], ["Ag", "2d", "1/3", "2/3", 0.8285], ["Pd", "1b", 0, 0, 0.5], ["Br", "3e", 0.5, 0, 0], ["Br", "6i", 0.1609, 0.8391, 0.66]], "relaxed_in": "r²SCAN+rVV10", "starting_structure": "a calculated one from the Alexandria database"}, "ground_state": {"method": "r²SCAN+rVV10", "program": "dft", "energy_above_hull_meV_per_atom": 8, "magnetic_order": "none"}, "notes_on_the_results": {"notes": ["In 10²¹ V/m², Vzz comes out as −0.05 (asymmetry 0.00) at Pd. That isn't given as a value, since it's what is left of large parts that cancel, on which our codes have disagreed.", "By Löwdin's projections, Br1's p orbital along the axis of Vzz holds 1.67 electrons, and the two across it 1.95 each on average; Br2's p orbital along the axis of Vzz holds 1.54 electrons, and the two across it 1.96 each on average. These counts move charge from anions to cations, so they compare only between sites with like neighbours, and to about 0.03 electron. In our tests such counts followed large changes of a gradient, but not always those of about 10%.", "At Rb1, Rb2 and Ag, a coarser mesh of k-points may change the gradient by up to a quarter, or by 0.04 × 10²¹ V/m² where it is small.", "The remaining notes are on the crystal's structure and ground state.", "In our runs, under 1% of the halogen-rich crystals that began from a measured structure were metals without moments. So the real crystal may distort, split its valences or take moments, and have a gap, though HSE06 seldom opened one in such a metal's own structure."]}, "run_times": {"this_property": ["r²SCAN+rVV10 single point with electric field gradients, 2 runs (15 atoms): 20 s (288 k-points) and 32 s (525 k-points) on 16 vCPUs (Intel Xeon).", "r²SCAN+rVV10 single point (15 atoms, 288 k-points): 36 s on 16 vCPUs (Intel Xeon).", "Together these used 23 vCPU-minutes."]}}